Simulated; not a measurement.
{"formula": "Ag3Au4In", "space_group": "I4/mmm", "property": "relaxed structure and formation energy", "method": {"name": "r²SCAN", "program": "dft", "known_error": "On alloys and other crystals with few anions or none in our tests, it missed measured formation enthalpies by 0.05 eV per atom and volumes by 1.5% on average. Its competing phases and elements may have used any of our builds. Put on one zero, their energies agreed within 0.13 meV per atom in nine of ten, but about one magnetic run in fifty ended in another state."}, "notes": ["A learned potential took the relaxation's first steps, and DFT finished it. No distortion of lower symmetry was looked for, except any that an order of spins or orbitals brings, so the crystal may be unstable against one.", "The values with spin–orbit coupling rest on a further run, with no atom moved. All the others leave it out.", "The hull is built from a list of measured and predicted phases of these elements, in the same method. Most of those were relaxed by a learned potential and then loosely by DFT, which in a few left the potential's cell as it was.", "In our tests the cohesive energies of 22 transition metals missed by 0.4 eV per atom on average, and a compound carries its elements' errors in proportion.", "The states at the Fermi level are averaged over about 0.1 eV.", "A label such as Ag1 counts that element's sites, in the structure's order.", "The formation energy is relative to fcc Ag, fcc Au and tetragonal In.", "Our list of phases has no other structure of this formula, so none was compared."], "structure": {"cell": {"a": 4.187, "c": 16.319}, "sites": [["Ag", "2a", 0, 0, 0], ["Ag", "4e", 0, 0, 0.2483], ["Au", "8g", 0, 0.5, 0.1261], ["In", "2b", 0, 0, 0.5]], "relaxed_in": "r²SCAN", "before_relaxation": {"source": "a calculated one from the Alexandria database", "space_group": "I4/mmm", "cell": {"a": 4.232, "c": 16.461}, "sites": [["Ag", "2a", 0, 0, 0], ["Ag", "4e", 0, 0, 0.2483], ["Au", "8g", 0, 0.5, 0.1262], ["In", "2b", 0, 0, 0.5]]}}, "values": {"formation_energy_eV_per_atom": -0.11, "energy_above_hull_meV_per_atom": 19, "cohesive_energy_eV_per_atom": 3.2, "band_gap_eV": 0.0, "states_at_fermi_level_per_eV_per_atom": 0.25, "unenhanced_sommerfeld_coefficient_mJ_per_K2_per_mol_of_atoms": 0.59, "density_g_per_cm3": 14.23, "volume_Å3_per_atom": 17.88, "magnetic_order": "none", "formation_energy_with_spin_orbit_eV_per_atom": -0.108, "band_gap_with_spin_orbit_eV": 0.0, "states_at_fermi_level_with_spin_orbit_per_eV_per_atom": 0.26, "dimensions_of_bonding": 3, "is_polar": false, "nearest_neighbours_Å": {"Ag–Au": 2.89, "Au–In": 2.94}, "neighbours": {"Ag1": "8 Au at 2.94 Å and 4 In at 2.96 Å [cuboctahedron]", "Ag2": "8 Au (4 at 2.89 and 4 at 2.93 Å) and 4 Ag at 2.96 Å [cuboctahedron]", "Au": "6 Ag (2 at 2.89, 2 at 2.93 and 2 at 2.94 Å), 2 In at 2.94 Å and 4 Au at 2.96 Å [cuboctahedron]", "In": "8 Au at 2.94 Å and 4 Ag at 2.96 Å [cuboctahedron]"}, "lowest_mixture_of_other_formulas": [{"formula": "AgAu", "space_group": "P4/mmm", "share_of_atoms": 0.75, "formation_energy_eV_per_atom": -0.079, "structure_is_by_analogy": true}, {"formula": "AuIn", "space_group": "Cmcm", "share_of_atoms": 0.25, "formation_energy_eV_per_atom": -0.28, "structure_is_from": "our own calculations"}], "energy_above_that_mixture_meV_per_atom": 19}, "notes_on_the_results": {"notes": ["The relaxed crystal is itself among the listed phases, one from Alexandria.", "No lower state came from starting with parallel spins."]}, "run_times": {"relaxation_and_ground_state": ["The learned potential PET-MAD, first guess at the structure, which DFT may not use (8 atoms): 20 s on 4 vCPUs (AMD EPYC).", "r²SCAN single point, 5 runs (8 atoms): from 9 s (243 k-points, light settings) to 16 s (576 k-points) on 4 vCPUs (AMD EPYC), summing to 58 s.", "r²SCAN relaxation (8 atoms, 243 k-points, 5 steps): 14 s on 4 vCPUs (AMD EPYC).", "r²SCAN single point with band energies (8 atoms, 400 k-points, bands at 157 k-points): 24 s on 4 vCPUs (AMD EPYC).", "r²SCAN single point with density of states (8 atoms, 147 k-points, 1,176-point k-mesh for the density of states): 18 s on 4 vCPUs (AMD EPYC).", "r²SCAN+SOC single point with density of states (8 atoms, 147 k-points, 1,176-point k-mesh for the density of states): 19 s on 16 vCPUs (AMD EPYC).", "Together these used 14 vCPU-minutes."]}}